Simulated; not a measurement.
{"formula": "Hf5MnCo6", "space_group": "Immm", "property": "relaxed structure and formation energy", "method": {"name": "r²SCAN", "program": "dft", "known_error": "On magnetic metals in our tests, it missed measured formation enthalpies by 0.08 eV per atom and volumes by 2% on average. Its competing phases and elements may have used any of our builds. Put on one zero, their energies agreed within 0.13 meV per atom in nine of ten, but about one magnetic run in fifty ended in another state."}, "notes": ["A learned potential took the relaxation's first steps, and DFT finished it. No distortion of lower symmetry was looked for, except any that an order of spins or orbitals brings, so the crystal may be unstable against one.", "The values with spin–orbit coupling rest on a further run, with no atom moved and the spins started along c. All the others leave it out.", "The hull is built from a list of measured and predicted phases of these elements, in the same method. Most of those were relaxed by a learned potential and then loosely by DFT, which in a few left the potential's cell as it was.", "In our tests the cohesive energies of 22 transition metals missed by 0.4 eV per atom on average, and a compound carries its elements' errors in proportion.", "The states at the Fermi level are averaged over about 0.1 eV.", "A label such as Hf1 counts that element's sites, in the structure's order.", "The formation energy is relative to hcp Hf, antiferromagnetic δ-Mn (lower in r²SCAN than its usual form) and ferromagnetic fcc Co (lower in r²SCAN than its usual form).", "Our list of phases has no other structure of this formula, so none was compared.", "r²SCAN puts the magnetic metals Cr, Fe and Co too low in energy beside many of their compounds, so one that has been made can seem unstable, most of all where that element is among its competing phases. In our tests, the formation energies of CoSb, Co₂P, Zr₂Co, HfCo₂, FeGe, FeSi and Cr₃Si lay about 0.1 to 0.2 eV per atom above measured ones, but those of Pt's alloys with Cr or Fe (CrPt₃, FePt, FePt₃ and Fe₃Pt) lay about as far below.", "r²SCAN can give a metal moments that are too large, or that the real one lacks, and can choose the wrong order."], "values": {"formation_energy_eV_per_atom": -0.385, "energy_above_hull_meV_per_atom": 3, "cohesive_energy_eV_per_atom": 5.67, "band_gap_eV": 0.0, "states_at_fermi_level_per_eV_per_atom": 0.33, "unenhanced_sommerfeld_coefficient_mJ_per_K2_per_mol_of_atoms": 0.78, "density_g_per_cm3": 11.78, "volume_Å3_per_atom": 15.28, "magnetic_order": "ferromagnetic", "kind_of_order_is_decided_in_this_method": true, "net_moment_μB_per_formula_unit": 9.1, "formation_energy_with_spin_orbit_eV_per_atom": -0.394, "band_gap_with_spin_orbit_eV": 0.0, "states_at_fermi_level_with_spin_orbit_per_eV_per_atom": 0.35, "dimensions_of_bonding": 3, "is_polar": false, "nearest_neighbours_Å": {"Hf–Co": 2.65, "Mn–Co": 2.72}, "neighbours": {"Hf1": "8 Co (4 at 2.69 and 4 at 2.71 Å), 2 Mn at 3.13 Å and 4 Hf at 3.14 Å", "Hf2": "8 Co (2 at 2.65, 4 at 2.71 and 2 at 2.77 Å), 2 Mn at 3.06 Å and 4 Hf (2 at 3.13 and 2 at 3.17 Å)", "Hf3": "8 Co (2 at 2.69, 4 at 2.70 and 2 at 2.71 Å) and 6 Hf (2 at 3.13, 2 at 3.14 and 2 at 3.17 Å)", "Mn": "8 Co at 2.72 Å and 6 Hf (4 at 3.06 and 2 at 3.13 Å)", "Co1": "6 Hf (2 at 2.65, 2 at 2.69 and 2 at 2.71 Å), 2 Mn at 2.72 Å and 6 Co (1 at 3.08, 4 at 3.13 and 1 at 3.17 Å)", "Co2": "7 Hf at 2.69 to 2.77 Å, 1 Mn at 2.72 Å and 6 Co (3 at 3.11, 2 at 3.13 and 1 at 3.14 Å)"}, "lowest_mixture_of_other_formulas": [{"formula": "HfCo", "space_group": "Pm-3m", "share_of_atoms": 0.667, "formation_energy_eV_per_atom": -0.412, "structure_is_from": "the Materials Project"}, {"formula": "HfMnCo2", "space_group": "Fm-3m", "share_of_atoms": 0.333, "formation_energy_eV_per_atom": -0.338, "structure_is_by_analogy": true}], "energy_above_that_mixture_meV_per_atom": 3}, "structure": {"cell": {"a": 4.42, "b": 6.257, "c": 13.259}, "sites": [["Hf", "2a", 0, 0, 0], ["Hf", "4i", 0, 0, 0.3401], ["Hf", "4j", 0.5, 0, 0.1684], ["Mn", "2d", 0.5, 0, 0.5], ["Co", "4h", 0, 0.2536, 0.5], ["Co", "8l", 0, 0.2487, 0.1673]], "relaxed_in": "r²SCAN", "before_relaxation": {"source": "a calculated one from the Alexandria database", "space_group": "Immm", "cell": {"a": 4.391, "b": 6.276, "c": 13.205}, "sites": [["Hf", "2a", 0, 0, 0], ["Hf", "4i", 0, 0, 0.343], ["Hf", "4j", 0.5, 0, 0.1699], ["Mn", "2d", 0.5, 0, 0.5], ["Co", "4h", 0, 0.2574, 0.5], ["Co", "8l", 0, 0.2471, 0.1669]]}}, "run_times": {"relaxation_and_ground_state": ["The learned potential PET-OMat, first guess at the structure, which DFT may not use (12 atoms): 12 s on 4 vCPUs (AMD EPYC).", "r²SCAN single point (12 atoms, 48 k-points, spin-polarised): 28 s on 4 vCPUs (Intel Xeon).", "r²SCAN single point, 24 runs (spin-polarised): from 19 s (12 atoms, 400 k-points, light settings) to 4.4 min (48 atoms, 100 k-points, light settings) on 16 vCPUs (Intel Xeon), summing to 29 min.", "r²SCAN relaxation, 6 runs (spin-polarised): from 31 s (12 atoms, 192 k-points, 5 steps) to 4.0 min (24 atoms, 252 k-points, 4 steps) on 16 vCPUs (Intel Xeon), summing to 12 min.", "r²SCAN single point with band energies (12 atoms, 480 k-points, bands at 220 k-points, spin-polarised): 84 s on 16 vCPUs (Intel Xeon).", "r²SCAN single point with density of states (12 atoms, 135 k-points, 1,080-point k-mesh for the density of states, spin-polarised): 26 s on 16 vCPUs (Intel Xeon).", "r²SCAN+SOC single point with density of states (12 atoms, 135 k-points, 1,080-point k-mesh for the density of states): 1.7 min on 16 vCPUs (Intel Xeon).", "Together these used 12 vCPU-hours."]}}